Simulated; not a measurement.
{"formula": "Ca2MgAsP", "space_group": "Cmc2_1", "property": "dielectric response", "method": {"name": "r²SCAN perturbation theory, at 0 K", "program": "dft", "known_error": "In our tests against measurements, in r²SCAN, electronic permittivities of main-group and closed-shell compounds were typically 4% too high (65 crystals), and static ones under 20 were 4% off (85, mostly measured at room temperature)."}, "notes": ["The indices and the reflectance, at normal incidence, hold well below the gap and above the vibrations, and the polarisability is by Clausius and Mossotti's relation. A single permittivity is a mean over directions, and the single index and the reflectance follow from the mean electronic permittivity. The principal indices are listed lowest first, and the birefringence is their spread.", "Tensors have x along a and y in the plane of a and b, and a Born tensor is that of the atom at its site's listed position, with a row for each direction of the field. An element's sites are numbered in the structure's order.", "The listed frequencies are harmonic, at Γ and transverse, with each degenerate set given once. Stability away from Γ wasn't calculated.", "The static permittivity is for a cell that keeps its shape, so it leaves out any part from a piezoelectric strain.", "The remaining notes are on the crystal's structure and ground state.", "The gap in r²SCAN is typically 20 to 30% too narrow, by our tests."], "caution": "Some of these results are doubtful; see the notes after them.", "values": {"static_permittivity": 14.5, "electronic_permittivity": 7.42, "ionic_permittivity": 7.09, "refractive_index": 2.72, "principal_refractive_indices": [2.716, 2.725, 2.731], "birefringence": 0.015, "reflectance_below_the_gap": 0.214, "electronic_polarisability_Å3_per_formula_unit": 19.9, "static_permittivity_tensor": [[14.0, 0, 0], [0, 15.0, 0], [0, 0, 14.4]], "electronic_permittivity_tensor": [[7.46, 0, 0], [0, 7.37, 0], [0, 0, 7.43]], "born_charges_e": [{"site": "Ca1", "mean": 2.07, "tensor": [[2.25, 0, 0], [0, 1.58, -0.13], [0, -0.11, 2.37]]}, {"site": "Ca2", "mean": 2.34, "tensor": [[2.32, 0, 0], [0, 2.82, -0.38], [0, -0.37, 1.87]]}, {"site": "Mg", "mean": 1.66, "tensor": [[1.78, 0, 0], [0, 1.53, -0.06], [0, 0.12, 1.67]]}, {"site": "As", "mean": -2.98, "tensor": [[-3.12, 0, 0], [0, -2.72, 0.43], [0, 0.13, -3.09]]}, {"site": "P", "mean": -3.09, "tensor": [[-3.24, 0, 0], [0, -3.21, -0.23], [0, -0.05, -2.82]]}], "infrared_active_frequencies_cm-1": [100, 125, 126, 131, 147, 153, 159, 170, 171, 188, 188, 201, 208, 209, 229, 236, 240, 245, 285, 307, 332, 350], "permittivity_that_each_adds": [0.23, 0.46, 0.0, 0.15, 0.02, 0.63, 0.9, 0.01, 0.26, 0.0, 0.34, 0.01, 0.74, 1.02, 0.1, 0.73, 0.11, 0.63, 0.01, 0.25, 0.02, 0.45], "other_optical_frequencies_cm-1": [117, 142, 165, 176, 351], "highest_polar_longitudinal_frequency_cm-1": 389}, "structure": {"cell": {"a": 4.219, "b": 15.943, "c": 7.286}, "sites": [["Ca", "4a", 0, 0.0388, 0], ["Ca", "4a", 0, 0.2051, 0.35], ["Mg", "4a", 0, 0.4016, 0.1576], ["As", "4a", 0, 0.4375, 0.7951], ["P", "4a", 0, 0.1755, 0.7465]], "relaxed_in": "r²SCAN", "starting_structure": "a calculated one from the Open Quantum Materials Database"}, "ground_state": {"method": "r²SCAN", "program": "dft", "energy_above_hull_meV_per_atom": 0, "magnetic_order": "none"}, "notes_on_the_results": {"notes": ["The k-mesh may be coarse for the vibrations. It wasn't refined further, since a small error in their forces would change the static permittivity by under 4%.", "Of the 7.09 that the ions add to the mean permittivity, 1.02 comes from the vibration at 209 cm⁻¹ (kinetic energy 53% Ca, 27% P and 17% Mg), 0.90 from that at 159 cm⁻¹ (59% As and 32% Ca) and 0.74 from that at 208 cm⁻¹ (36% Mg, 30% P and 27% Ca). The lowest vibration that adds 0.1 or more is at 100 cm⁻¹ (57% As, 27% Ca and 12% P), and adds 0.23. The polar vibrations' mean frequency, weighted by what each adds and taken over inverse squares, is 180 cm⁻¹.", "The lowest optical vibration's kinetic energy is 57% As, 27% Ca and 12% P, and the highest one's 57% Mg and 42% P."]}, "run_times": {"this_property": ["r²SCAN DFPT Γ-point phonons, permittivity and Born charges with their ground state (10 atoms, 60 k-points, further k-points of its own for the field's response): 48 s on 16 vCPUs (Intel Xeon)."]}}